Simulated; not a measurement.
{"formula": "K6CaCl8", "space_group": "Fm-3m", "property": "electric field gradients and quadrupole couplings", "method": {"name": "r²SCAN+rVV10", "program": "dft", "known_error": "In our tests on 74 crystals, 83 quadrupole couplings of various elements lay typically 10% from the measured ones, and within 25% four times in five, though small ones can be far off."}, "notes": ["The gradients are for atoms at rest. Vzz is the tensor's principal value of largest size. A coupling is the size of eQVzz/h, for the isotope's tabulated quadrupole moment Q (Stone, IAEA, INDC(NDS)-0833, 2021). A site's number counts its element's sites in the structure's order.", "The remaining notes are on the crystal's structure and ground state.", "The gap of a halide in r²SCAN+rVV10 is typically 25 to 35% too narrow, by our tests."], "structure": {"cell": {"a": 12.403}, "sites": [["K", "24d", 0, 0.25, 0.25], ["Ca", "4a", 0, 0, 0], ["Cl", "8c", 0.25, 0.25, 0.25], ["Cl", "24e", 0.2213, 0, 0]], "relaxed_in": "r²SCAN+rVV10", "starting_structure": "a guess, made by putting other elements into another crystal's structure, and relaxing or resizing it with learned potentials"}, "values": {"sites": {"K": {"Vzz_1e21_V_per_m2": 0.91, "asymmetry": 0.65, "isotope": "39K", "quadrupole_coupling_size_MHz": 1.32, "highest_NQR_line_MHz": 0.705}, "Ca": {"Vzz_1e21_V_per_m2": 0.0}, "Cl1": {"Vzz_1e21_V_per_m2": 0.0}, "Cl2": {"Vzz_1e21_V_per_m2": 1.13, "asymmetry": 0.0, "Vzz_axis": "along ⟨100⟩ (towards a neighbouring Ca)", "isotope": "35Cl", "quadrupole_coupling_size_MHz": 2.23, "highest_NQR_line_MHz": 1.11}}}, "ground_state": {"method": "r²SCAN+rVV10", "program": "dft", "energy_above_hull_meV_per_atom": 9, "magnetic_order": "none"}, "notes_on_the_results": {"notes": ["By Löwdin's projections, Cl2's p orbital along the axis of Vzz holds 1.89 electrons, and the two across it 1.92 each on average. These counts move charge from anions to cations, so they compare only between sites with like neighbours, and to about 0.03 electron. In our tests an imbalance of under 0.2 electron followed the gradient poorly."]}, "run_times": {"this_property": ["r²SCAN+rVV10 single point with electric field gradients (15 atoms, 5×5×5 k-mesh): 32 s on 4 vCPUs (Intel Xeon).", "r²SCAN+rVV10 single point (15 atoms, 5×5×5 k-mesh): 26 s on 4 vCPUs (Intel Xeon).", "Together these used 3.9 vCPU-minutes."]}}